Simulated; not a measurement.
{"formula": "BaAl2Sb2O7", "space_group": "R32", "property": "point defect", "of": {"defect": "Al on Sb's site"}, "method": {"name": "HSE06 supercell at one k-point, with the atoms held where r²SCAN left them after a search in PBEsol, and corrected for its size", "program": "VASP 6.6.1, with our DFT code for the band gap and the permittivities, and pydefect 0.10.1 for the correction", "known_error": "This sort of defect wasn't checked systematically, but donors' levels deeper than 0.1 eV were 0.3 eV from measured ones on average, and anion vacancies' 0.5 eV."}, "notes": ["Charges from 0 to −2 were calculated, in a supercell of 48 atoms whose images lie 10.2 Å apart. There, at one mean-value k-point, away from Γ, VASP relaxed nine defect structures with PBEsol, and then, with r²SCAN, the best at each charge that the defect held. A relaxation stops, often at its first step in the second functional, once it is predicted to gain under 4 meV more in the first or 8 meV in the second, and that gain is counted. One that runs out of steps may have up to 50 meV left. The size correction (after Kumagai and Oba) uses a static permittivity of 6.3 to 9.1 by axis.", "VASP then ran HSE06 on three of the defect's structures and on the perfect cell, with the atoms held. Those are the states that were stable in r²SCAN or might become so, and the hybrid hasn't tested any other charge. The valence-band top is the perfect cell's highest level, moved by r²SCAN's step from its k-point to the true top, and the gap of 4.4 eV is HSE06's by our DFT code. These values leave out spin–orbit coupling, which hardly changes the ground state's gap.", "Only the nearest neighbours are listed, so longer bonds may be left out.", "The remaining notes are on the crystal's structure and ground state.", "The gap in r²SCAN is typically 20 to 30% too narrow, by our tests."], "caution": "Some of these results are doubtful; see the notes after them.", "values": {"host_band_gap_eV": 4.44, "stable_charges": [0, -2], "further_charges_may_be_stable": true, "transition_levels": [{"charges": "0/-2", "above_valence_band_eV": 4.3, "below_conduction_band_eV": 0.15}]}, "structure": {"cell": {"a": 5.461, "c": 24.014}, "sites": [["Ba", "3a", 0, 0, 0], ["Al", "6c", 0, 0, 0.4286], ["Sb", "6c", 0, 0, 0.2205], ["O", "3b", 0, 0, 0.5], ["O", "18f", -0.0001, 0.5899, 0.0691]], "relaxed_in": "r²SCAN", "starting_structure": "a calculated one from the Materials Project"}, "ground_state": {"method": "r²SCAN", "program": "our DFT code", "energy_above_hull_meV_per_atom": 2, "magnetic_order": "none"}, "notes_on_the_results": {"notes": ["As the Fermi level rises through the gap, the defect's charge goes from 0 to −2. (0/−2) lies 4.30 eV above the valence-band top and 0.15 eV below the conduction-band bottom. It takes more than one electron at once, but there the charge −1 lies 0.06 eV higher, so near that a negative U isn't shown. No positive state was found to be stable in the gap.", "Counting from the valence-band top, the study from r²SCAN's energies, in the same gap, has (0/−2) at 4.14 eV.", "At a charge of −2, it has 3 O at 1.69 Å, where Sb had 3 O at 1.96 Å, and lies 1.2 Å off the site. At a charge of 0, it has 3 O at 1.69 Å, where Sb had 3 O at 1.96 Å, and lies 1.1 Å off the site.", "No run was made at a positive charge, since the search stops where PBEsol shows no level of the defect's own for more holes, so such a state isn't ruled out. That near the conduction-band bottom, and at so high a charge, (0/−2) may not lie in the gap at all, given the error of the correction for the cell's size. Not every starting structure settled in the search for a distortion that traps a hole at a charge of −2, so a lower state at a charge of −1 may have been missed.", "In the study in r²SCAN, the last electron at a charge of −2 is bound hardly more deeply, if at all, than one that traps itself in the perfect crystal, which gains 0.35 eV with its self-interaction avoided. So it may belong or pass to the host, and that charge may not be stable. HSE06 often makes so wide a gap too narrow, by a few tenths of an eV or, in the widest, by over 2 eV, so levels may lie further from one edge or both than is given, and one just inside the true gap may be missed."]}, "run_times": {"this_property": ["Our DFT code, r²SCAN single point (12 atoms, 49 k-points): 8 s on 4 vCPUs (AMD EPYC).", "Our DFT code, HSE06 single point with band energies (12 atoms, 36 k-points, bands at 2 k-points): 34 s on 16 vCPUs (AMD EPYC).", "Our DFT code, r²SCAN single point with band energies (12 atoms, 108 k-points, bands at 4 k-points): 12 s on 4 vCPUs (AMD EPYC).", "Our DFT code, r²SCAN DFPT Γ-point phonons, permittivity and Born charges with their ground state (12 atoms, 49 k-points, further k-points of its own for the field's response): 14 s on 16 vCPUs (AMD EPYC).", "pydefect, finite-size charge corrections, 10 runs: 2 to 3 s each on 4 vCPUs, summing to 27 s.", "Its runs, timed or not, include those on the perfect crystal, and the semilocal search for the defect's structures."]}}